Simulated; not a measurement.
{"formula": "BaAg2GaF8", "space_group": "P-1", "property": "refractive index and optical absorption", "method": {"name": "r²SCAN by independent particles, moved to HSE06's gap, without excitons, local fields, phonons or spin–orbit coupling", "program": "dft", "known_error": "We have no test on magnets, and in our tests on 54 other crystals with direct gaps over 1.2 eV, it missed the refractive index measured below the gap by 3% on average."}, "notes": ["The onsets share the error of HSE06's gap. We have no test on such magnets, and in our tests on 44 magnetic insulators of 3d metals HSE06 missed the measured gap by 0.7 eV on average.", "The remaining notes are on the crystal's structure and ground state.", "r²SCAN can choose the wrong magnetic order, or give one to a crystal that really has none."], "caution": "Some of these results are doubtful; see the notes after them.", "values": {"refractive_index_at_long_wavelengths": 2.3, "electronic_permittivity": 5.31, "refractive_index_at_589_nm": 1.44, "refractive_index_at_589_nm_by_polarisation": {"at 15° from c": 1.06, "at 21° from a": 1.55, "at 22° from b": 1.63}, "birefringence_at_long_wavelengths": 1.591, "birefringence_at_589_nm": 0.575, "abbe_number": null, "onset_of_direct_absorption_at_1_per_μm_eV": 0.81, "onset_above_band_gap_eV": 0.04, "onset_of_direct_absorption_at_10_per_μm_eV": 0.82, "direct_absorption_at_589_nm_per_μm": 1.5, "efficiency_of_an_ideal_solar_cell_0.5_μm_thick_by_direct_absorption_percent": 16.1}, "structure": {"cell": {"a": 4.735, "b": 5.32, "c": 7.274, "alpha": 99.31, "beta": 94.76, "gamma": 90.19}, "sites": [["Ag", "2i", 0.4461, 0.4751, 0.7384], ["Ba", "1a", 0, 0, 0], ["Ga", "1b", 0, 0, 0.5], ["F", "2i", 0.1003, 0.7563, 0.292], ["F", "2i", 0.1949, 0.8284, 0.6783], ["F", "2i", 0.3125, 0.2162, 0.4824], ["F", "2i", 0.4765, 0.2619, -0.0019]], "relaxed_in": "r²SCAN", "starting_structure": "a calculated one from the Alexandria database"}, "ground_state": {"method": "r²SCAN", "program": "dft", "energy_above_hull_meV_per_atom": 77, "magnetic_order": "antiferromagnetic", "kind_of_order_is_decided_in_this_method": false}, "notes_on_the_results": {"notes": ["Every transition is moved up by 0.46 eV, which makes the least direct gap 0.81 eV, as in HSE06. The band gap in HSE06 is 0.78 eV, and without phonons nothing is absorbed between the two.", "The transition across r²SCAN's least direct gap is weak: its Kane energy 2|p|²/m is 0.06 eV, as a mean over polarisations. No transition at that point up to 3.0 eV higher has a mean Kane energy of 1 eV. But absorption is strong just above that gap, so the transition across the least direct gap doesn't describe the edge.", "Some polarisation reaches 1 per μm at 0.81 eV, and at 1.22 eV all of them do, a spread of 0.41 eV. The first polarisation lies at 12° from c and the last at 48° from b, 53° apart.", "Up to 8 eV, the mean ε₂, smoothed by 0.1 eV, has peaks of 13 at 0.9 eV, 0.40 at 1.9 eV, 1.1 at 3.3 eV and 0.81 at 4.0 eV.", "Light of 589 nm lies above the direct gap, so the index there is the real part of a complex one, which we haven't tested and which can change fast with the wavelength. The mean index rises by 0.0243 from 656 to 486 nm, for an Abbe number of 18.0, which doesn't count, since the crystal absorbs at or near those wavelengths.", "Sunlight (AM1.5G) offers 55.8 mA/cm² above the band gap of 0.78 eV, of which a film 500 nm thick on a mirror, with no reflection at its front, absorbs 35.9. With only the radiative loss of a perfect absorber with that gap, a film's efficiency would be 16.1%. That is as uncertain as the absorption near the edge.", "The shift exceeds the gap that it corrects, so the strength of the absorption near the edge is uncertain. Where that absorption is strong, the index is uncertain too, even at long wavelengths. In a magnet one shift for all transitions is crude, and those within an ion's own shell, which colour many such crystals, are missing.", "The remaining notes are on the crystal's structure and ground state.", "Started from a learned potential's guess instead, DFT relaxes the crystal into another form, with space group P-1 and 13.76 Å³ per atom, which is 10 meV per atom lower, and which the energy above the hull doesn't count.", "The magnetic order is undecided, since the lowest states are too close to rank with confidence.", "The gap depends on the order: in r²SCAN and on the same k-points, another state, with a net moment of 1.0 μB per formula unit, has a gap that is 0.13 eV narrower.", "Without a U, the gap in r²SCAN of a compound with moments on an open d shell can be several times too narrow."]}, "run_times": {"this_property": ["HSE06 single point with band energies (24 atoms, 30 k-points, bands at 7 k-points, spin-polarised): 2.5 min on 16 vCPUs (AMD EPYC).", "PBEsol+U single point, 2 runs (24 atoms, 8 k-points, spin-polarised): 13 to 17 s each on 4 vCPUs (AMD EPYC).", "PBEsol+U search for the lowest filling of the orbitals (24 atoms, 8 k-points, spin-polarised, light settings): 25 s on 4 vCPUs (AMD EPYC).", "HSE06 single point with band energies (24 atoms, 30 k-points, bands at 7 k-points, spin-polarised): 14 min on 16 vCPUs (AMD EPYC).", "r²SCAN single point with independent-particle optics, 2 runs (24 atoms, 120 k-points, spin-polarised): 81 s (1 k-point for the optics, 38 empty bands) and 38 min (86 empty bands, k·p interpolation between the k-points) on 16 vCPUs (AMD EPYC).", "Together these used 15 vCPU-hours."]}}